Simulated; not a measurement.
{"step": "Al(CH3)2Cl* → Al(CH3)Cl* + CH3*", "covered_by": "Al*, 4 in the cell, or 3.9 a nm²", "face": "IrAl(110)", "about": "Part of a network of reactions for the thermal atomic layer deposition of IrAl on itself. The slab was cut from the crystal at rev-vdW-DF2's lattice (a = 3.006 Å), and is 6.5 Å thick, with its lowest 50% of atoms held and Al and Ir outermost. In rev-vdW-DF2 it had the lowest surface energy, by only 1 to 3%, of 8 endings of 5 low-index faces that aren't polar, each in its smallest cell, at chemical potentials midway between those of the film's equilibria with its two neighbouring solids. In rev-vdW-DF2's tests of this slab with Cl, CO and an adatom, a finer k-mesh than the energies' moved an energy of adsorption by up to 0.04 eV (2.2%), a wider cell (where the site was the same) by 0.02 eV (1.0%), and more held layers by 0.08 eV (4.1%), where the percentages are of those energies' mean size.", "method": "Plane-wave PAW DFT in our DFT code. rev-vdW-DF2 made the structures and vibrations, from starts that learned potentials proposed, and r²SCAN+rVV10, optB88-vdW and RPBE are single points on those structures. optB88-vdW is close kin to rev-vdW-DF2, so their agreement shows little. RPBE has no dispersion, so it binds large fragments too weakly, to the slab and to each other. A star marks what is adsorbed. Energies are electronic, with no zero-point energy unless they say so. PET-MAD ran with D3 dispersion. The slab is Al32Ir32, with its lowest 32 atoms held, in a cell of 1.02 nm² by 25 Å, with a dipole correction. Its k-mesh is 2×2 shifted for structures and 3×3 for energies, which are extrapolated from a Gaussian smearing of 0.2 eV. Each energy had a search for lower electronic states. rev-vdW-DF2's also tested for a magnet, and the other methods have spin only where it found one. In a bond or a structure the slab's atoms are marked (s) and the layer's (l), and z is from the slab's highest atom under the layer alone. Atoms count as bonded within 1.22 times the sum of their covalent radii plus 0.1 Å, and hollows of different stacking aren't told apart. Wavenumbers are with the slab held still, so by the reduced mass the stretch of a bond to one of its atoms is too low, by up to about half where that atom is much the lighter. The layer is held still too, so the stretch of a heavy atom's bond to one of its light atoms can be several times too low. The layer serves as the surface. Its atoms stay near their places in the lowest arrangement found in which all touch the slab, and none of the slab's moves by over about 1.8 Å. Each energy is taken against that layer alone. Whatever the equation names is added to the whole layer. Whether such a layer would form, or last at a process's temperature, isn't tested here. Each reactant and product is at its lowest found, in a cell of its own with the whole layer.", "the_layer_alone_in_rev-vdW-DF2": {"copies_by_their_bonds": {"Al to 2 Al and 2 Ir": 4}}, "search": "The learned potential PET-MAD began 18 scans and 40 guesses with the bonds half made, and refined the lowest. DFT tried 2 of its lowest paths, and a lower one may exist. Moves between sites are taken to be faster than the step.", "known_errors": ["Against 15 barriers of small molecules on Ru, Rh, Ir and NiAl, derived from measurements (three are those of functionals that match molecular beams, one of them RPBE), the mean absolute error was 0.41 eV (46% of the mean size) in rev-vdW-DF2, 0.50 (55%) in r²SCAN+rVV10, 0.35 (39%) in optB88-vdW and 0.16 (18%) in RPBE. On average rev-vdW-DF2 put the 7 from the gas 0.56 eV (77%) too low, the 5 splittings on the surface 0.29 eV (31%) too low and the 3 recombinations 0.28 eV (22%) too high. In rev-vdW-DF2, 29 differences between them of over 0.2 eV (0.87 on average) were 58% off, and 86% had the right sign. So rev-vdW-DF2 missed our pass mark (0.2 eV and 25%, with differences under 50% off and 85% right in sign). RPBE met it. Trends between faces are barely tested. No measured case had a halogen, a precursor or a large ligand, or was on Mo or a silicide.", "In all 26 whole reactions that were checked against tabulated enthalpies (of metal halides, carbonyls and RuO₄), all four methods put the way from the gaseous precursor to the film too far uphill, by a mean 1.6 to 1.9 eV a molecule (47% to 57% of the mean size). Their spread doesn't show this error, and how it's shared among the steps is unknown.", "That check is of clean faces. Among spectators only two values were checked, water's binding among O on Ru and CO's barrier to burning among O on Rh (with 0.44 of a layer, against the measured 0.5), and the mean absolute error was 0.18 eV (20% of the mean size) in rev-vdW-DF2, 0.33 (37%) in r²SCAN+rVV10, 0.18 (21%) in optB88-vdW and 0.27 (30%) in RPBE. These are too few for a pass.", "A lower arrangement may exist. A fragment that is no step's reactant has seldom had such a start.", "Of 161 random states and tops on covered faces, a search twice as long from another seed found one lower by over 0.1 eV for 29 (18%), by 1.12 eV at most, and only a higher one for 25. It found one for 1 of the 2 that had none.", "In 14 random cases with no spin in the narrower cells, VASP's r²SCAN+rVV10 gave the saddles' heights over their two ends within 0.008 eV of this program's on average (1.0% of their mean size), and 0.04 eV at worst."], "outcome": "The top is a saddle that was converged on DFT's forces, with a negative curvature along its mode. DFT relaxations from its two sides gave the structures before and after it. Those could stop at 0.05 eV/Å, so either may be a shelf and no true minimum. The saddle's mode hardly changes the reacting Al–C distance, so it's mainly another motion, such as a turn, a slide or an approach to the slab.", "top_above_the_reactants_eV": {"covered": {"rev-vdW-DF2": 0.58, "r²SCAN+rVV10": 0.53, "optB88-vdW": 0.65, "RPBE": 0.62, "range": "0.12 eV, 20% of their mean size (0.12 eV without RPBE)"}}, "top_above_the_free_molecule_eV": {"covered": {"rev-vdW-DF2": -1.16, "r²SCAN+rVV10": -1.45, "optB88-vdW": -1.18, "RPBE": -0.67, "range": "0.78 eV, 70% of their mean size (0.29 eV without RPBE)", "signs": "agree"}}, "rates": {"about": "By transition-state theory, at kT/h over the highest in free energy of the top and the two sides, with no tunnelling, diffusion or count of equivalent paths. Where two fragments meet, a constant is per site, and is to be multiplied by both coverages. The adsorbate's atoms vibrate harmonically on a rigid slab, with imaginary modes and those under 50 cm⁻¹ raised to that, which understates the entropy of what is loosely bound. They leave out the layer's own vibrations and the entropy of its arrangements. The products apart have no energy here, so no rise to them is counted.", "°C": [200, 300, 400], "forward": {"rev-vdW-DF2_zero_point_change_to_the_top_eV": -0.02, "rev-vdW-DF2_prefactor_over_the_top_at_300_°C_per_s": "1.9e+12", "log10_rate_constant_per_s": {"rev-vdW-DF2": [6.3, 7.4, 8.1], "r²SCAN+rVV10": [6.9, 7.8, 8.5], "optB88-vdW": [5.6, 6.8, 7.6], "RPBE": [5.9, 7.0, 7.8], "range": [1.3, 1.0, 0.9], "range_without_RPBE": [1.3, 1.0, 0.9]}}, "from_the_gas": {"about": "Of an ideal gas that is trapped at every collision, and then either leaves or takes this step, on 15 sites a nm².", "collisions_per_site_and_s_at_10_Pa": [8400.0, 7600.0, 7000.0], "log10_chance_per_collision": {"rev-vdW-DF2": [0.0, 0.0, 0.0], "r²SCAN+rVV10": [0.0, 0.0, 0.0], "optB88-vdW": [0.0, 0.0, 0.0], "RPBE": [0.0, -0.1, -0.2], "range": [0.0, 0.1, 0.2], "range_without_RPBE": [0.0, 0.0, 0.0]}}}, "in_rev-vdW-DF2": {"apart": {"Al(CH3)2Cl*": "Al to 1 Al; Cl to 1 Al", "CH3*": "C to 1 Al"}, "along_the_path": {"before": {"eV_against_the_top_on_the_structures_mesh": -0.56, "parting_Al1–C2_Å": 1.97, "bonded": "Al to 1 Al; Cl to 1 Al"}, "top": {"eV_against_the_top_on_the_structures_mesh": 0.0, "parting_Al1–C2_Å": 2.06, "bonded": "Al to 2 Al; Cl to 1 Al"}, "after": {"eV_against_the_top_on_the_structures_mesh": -1.41, "parting_Al1–C2_Å": 3.78, "bonded": "Al to 4 Al and 2 Ir; C to 1 Al; Cl to 1 Al"}}, "at_the_top": {"bonds_to_the_slab_Å": {"Al1–Al(l)": [2.55, 2.72], "Cl10–Al(l)": [2.35]}, "own_bonds_Å": {"Al1–C2": 2.06, "Al1–C6": 1.96, "Al1–Cl10": 2.39}, "bader_charge_e": -0.88, "bader_charges_e": {"Al1": 1.47, "C2": -0.78, "C6": -0.72, "Cl10": -0.88}, "work_function_eV": {"the_layer_alone": 4.16, "with_it": 4.04}, "wavenumbers_cm-1": "106i 36 57 76 96 103 110 126 143 161 233 289 488 506 581 639 661 705 1166 1185 1377 1384 1393 1402 2867 2920 2927 2997 3006 3006", "structure_Å": "Al1 0.00 0.00 3.49; C2 -0.84 1.73 4.23; H3 -0.16 1.95 5.07; H4 -1.84 1.48 4.63; H5 -0.94 2.72 3.73; C6 -0.87 -1.66 4.05; H7 -0.84 -1.79 5.14; H8 -0.38 -2.54 3.59; H9 -1.93 -1.66 3.74; Cl10 2.32 -0.25 4.04; Al(l) -0.63 1.68 1.67; Al(l) 2.04 -0.22 1.70"}}, "notes": ["The clean face's top is no saddle.", "Past the top further bonds part, to give Al(CH3)* + CH3* + Cl*, so the path doesn't end at the equation's products."], "doubts": ["Some of these results are doubtful; see the notes after them."], "notes_on_the_results": {"doubts": ["On PET-MAD 70 of 112 starts of Al(CH3)2Cl* broke up, so it may split as it lands. Its state is only the lowest that stayed whole."]}, "run_times": ["a search for a fragment's layers with the learned potential PET-MAD (84 atoms): 885 s on 16 vCPUs (AMD EPYC).", "anneals by molecular dynamics, and relaxations with a learned potential, and not DFT (68 atoms): 103 s on one shared H100.", "relaxations with a learned potential, and not DFT (68 atoms): 1 s on one shared H100.", "rev-vdW-DF2 relaxation of a slab in our DFT code, 5 runs (68 atoms): 38 to 177 s each on 16 vCPUs (AMD EPYC, Intel Xeon).", "rev-vdW-DF2 single point on a slab in our DFT code, with a search for lower electronic states, 4 runs (68 to 78 atoms): 30 to 280 s each on 16 vCPUs (AMD EPYC, Intel Xeon).", "a search for a fragment's poses with the learned potential PET-MAD (78 atoms): 638 s on 16 vCPUs (AMD EPYC).", "a search for a step's saddles with the learned potential PET-MAD (78 atoms): 2,354 s on 16 vCPUs (Intel Xeon).", "rev-vdW-DF2 search for a saddle and its ends in our DFT code, with the learned potential PET-MAD choosing the steps (78 atoms): 1,627 s on 16 vCPUs (Intel Xeon).", "r²SCAN+rVV10 single point on a slab in our DFT code, with a search for lower electronic states, 2 runs (68 to 78 atoms): 103 to 124 s each on 16 vCPUs (AMD EPYC).", "optB88-vdW single point on a slab in our DFT code, with a search for lower electronic states, 2 runs (68 to 78 atoms): 32 to 75 s each on 16 vCPUs (AMD EPYC, Intel Xeon).", "RPBE single point on a slab in our DFT code, with a search for lower electronic states, 2 runs (68 to 78 atoms): 22 to 34 s each on 16 vCPUs (AMD EPYC).", "rev-vdW-DF2 force constants of an adsorbate by finite differences in our DFT code, 2 runs (78 atoms): 301 to 873 s each on 16 vCPUs (AMD EPYC, Intel Xeon)."]}